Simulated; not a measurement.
{"material": "amorphous SiO₂/largely crystalline HfO₂ with an oxide layer of 75% Ce and 25% Ac", "family": "dipole layers between amorphous silica and largely crystalline hafnia", "design": {"dopant": "Ac", "codopant": "Ce", "share": 75}, "added_cations_1e14_per_cm2": {"Ac": 1.81, "Ce": 5.44}, "method": "Learned potentials made this structure. NEP89 quenched the two films, and PET-MAD relaxed them, and then, with every mass set to 25 u, melted the middle of the stack at 5000 K, held it at 3200 K for 4.5 ps, cooled it to 1400 K in 9 ps and then to 100 K, and relaxed it. r²SCAN at 500 eV (PAW, Γ point, dipole correction) then relaxed it for up to 12 steps, towards 0.12 eV/Å. Atoms tagged 0 stayed where the potentials put them, and those tagged 2 moved as one body. The undoped stacks' and crystalline oxides' values were calculated beforehand in the DFT code, with the same PAW files. A threshold shift is the vacuum step of a blank, which is the same stack with a layer of HfO₂, less this stack's.", "check_against_measurements": "This method missed its check: for six elements, differences between mean shifts were 0.32 V off, where 0.25 was allowed and predicting no change gives 0.44. That supports a large change's direction, and not its size. The other quantities are unchecked. No measured shift was compared for Ac. No measured shift was compared for Ce.", "limits": "There is no silicon channel, gate metal or fixed charge, and the layer was put at the interface by hand. The potentials have no explicit long-range electrostatics. PET-MAD's energies favour large dipoles more than r²SCAN's do, so it probably exaggerates differences between layers. The slab's free faces can set its gap. The melt's height is fixed by an assumed volume for each oxide, which the added thickness mostly repeats.", "note": "This is one small glass. Its step scatters from glass to glass by 0.6 to 1.2 V, depending on the layer, so only the mean of many is a prediction. A state's shares are as the DFT code divides it among the atoms, and another division would give other shares.", "zero_of_the_shifts": "The blank only adds HfO₂ to HfO₂, which should shift nothing, yet its vacuum step lies 0.26 ± 0.05 V from that of the stack with no layer, for an unknown cause. So the zero of these shifts is unsure by about that much, and those from the blank were mostly more negative than the measured ones.", "threshold_shift_of_all_cells_V": {"mean": -0.595, "standard_error": 0.069, "cells": 121, "mean_from_the_stack_with_no_layer": -0.328}, "r2SCAN": {"vacuum_step_hafnia_less_silica_eV": -1.309, "slab_gap_eV": 1.119, "highest_filled_state_shares": {"O": 0.95, "Si": 0.0, "Hf": 0.05, "Ce": 0.0, "Ac": 0.0}, "lowest_empty_state_shares": {"O": 0.03, "Si": 0.0, "Hf": 0.0, "Ce": 0.97, "Ac": 0.0}, "threshold_shift_V": -0.336, "largest_force_left_eV_per_angstrom": 0.092, "dopants": {"Ac": {"effective_coordination_number": 7.11, "oxygen_bond_angstrom": 2.582, "share_of_its_oxygens_on_Si": 0.2, "share_of_its_oxygens_on_Hf": 0.87}, "Ce": {"effective_coordination_number": 4.33, "oxygen_bond_angstrom": 2.188, "share_of_its_oxygens_on_Si": 0.52, "share_of_its_oxygens_on_Hf": 0.52}}, "Si_O_Si_bridges": 39, "oxygens_on_one_Si": 18, "O_O_bonds": 0}, "structure_from_the_learned_potentials": {"cell_angstrom": [10.5, 10.5, 29.0], "elements": "O Si Si O O Si Si O O Si O O Si O O O O O Si O O O O O O O O O Si O O Si O O O Si Si O O O Si O O O Si O O Si O O Si Si Si O Si O O O O Si O O Si Si Si O Si Si O O O O O O Hf O Hf Hf O O O O Hf Hf O Hf O O O O O O Hf Hf O O Hf Hf O O Hf O O Hf Hf O O O O Hf Hf O O Hf O O Hf O O O O O Hf O O Hf O Hf O Hf O O O O Hf O O O Hf O O O O Hf O O Ce Ce O O Ce O O O O O O Ce Ce Ac Ce Ac O O O O O", "tags": "01110100000101101000111101010101000000001111011110100011100101011101100111221122212122111222121122112212222111121121112212121211122222121122112111111111111111111111111", "positions_angstrom": [[0.079, 10.281, 7.369], [3.549, 10.238, 15.243], [5.17, 7.794, 14.369], [0.756, 3.763, 9.525], [1.404, 2.57, 7.165], [6.895, 3.201, 8.818], [5.028, 10.358, 6.733], [2.867, 2.865, 5.055], [10.083, 4.404, 7.389], [9.795, 4.608, 5.777], [2.537, 8.238, 8.137], [7.492, 1.991, 9.707], [1.362, 2.436, 5.544], [4.656, 1.148, 10.547], [5.463, 3.633, 11.707], [9.0, 10.304, 5.21], [6.394, 9.732, 10.556], [5.268, 10.115, 8.313], [1.043, 3.939, 7.965], [8.203, 4.44, 5.426], [1.128, 8.95, 10.01], [3.748, 9.252, 10.507], [9.253, 3.197, 11.293], [0.341, 0.555, 14.277], [4.459, 1.349, 6.43], [1.312, 2.322, 12.672], [0.972, 0.906, 5.153], [1.833, 10.302, 12.101], [0.024, 10.211, 5.732], [1.342, 7.369, 14.944], [4.045, 9.175, 6.2], [4.597, 2.748, 10.651], [6.815, 3.069, 7.209], [0.403, 8.743, 5.21], [2.076, 5.134, 7.57], [9.358, 0.05, 8.421], [3.682, 5.298, 7.792], [0.218, 3.483, 5.017], [10.279, 6.094, 5.328], [7.656, 1.917, 5.09], [7.8, 7.437, 12.851], [8.33, 8.292, 11.547], [1.868, 1.625, 17.741], [3.033, 3.148, 10.87], [0.621, 7.326, 5.951], [0.746, 6.503, 9.756], [7.592, 4.585, 9.328], [1.619, 0.839, 13.307], [8.662, 9.254, 9.093], [2.228, 7.192, 5.74], [7.576, 8.693, 10.173], [4.264, 2.882, 5.901], [7.805, 0.562, 5.955], [8.265, 0.832, 7.5], [8.806, 1.748, 10.635], [5.331, 3.287, 9.291], [4.062, 5.577, 9.344], [6.435, 10.212, 5.951], [4.238, 3.925, 7.159], [2.262, 9.015, 11.209], [4.31, 6.599, 7.039], [2.266, 7.688, 12.132], [3.308, 7.849, 6.749], [2.149, 3.632, 12.158], [1.132, 7.797, 8.844], [9.852, 1.041, 9.605], [7.058, 3.302, 5.638], [4.968, 10.177, 9.945], [6.858, 7.376, 9.562], [5.545, 3.432, 5.022], [0.199, 7.421, 7.535], [7.287, 6.011, 12.189], [8.357, 7.332, 16.769], [0.082, 8.492, 18.069], [4.329, 3.789, 22.457], [0.447, 3.792, 23.932], [5.577, 9.006, 19.822], [8.611, 8.017, 18.66], [5.745, 5.544, 21.974], [3.215, 5.539, 22.169], [2.889, 0.288, 23.98], [9.458, 10.2, 16.328], [6.993, 2.038, 23.558], [1.108, 5.149, 19.888], [8.466, 5.54, 22.17], [6.994, 9.038, 23.558], [9.049, 7.428, 13.858], [1.876, 3.386, 20.048], [4.77, 3.267, 15.608], [8.138, 7.288, 23.982], [5.698, 3.792, 23.93], [5.742, 2.042, 21.972], [8.459, 3.394, 18.821], [1.744, 9.037, 23.559], [4.279, 9.015, 18.335], [2.429, 9.83, 16.383], [1.744, 5.538, 23.56], [4.33, 7.29, 22.459], [7.232, 1.794, 18.726], [9.055, 2.276, 15.664], [1.744, 2.038, 23.558], [0.448, 0.292, 23.931], [9.673, 7.467, 20.31], [9.581, 3.789, 22.458], [9.58, 7.291, 22.458], [0.447, 7.294, 23.934], [0.493, 2.043, 21.974], [2.075, 10.452, 19.592], [10.069, 0.196, 20.363], [0.854, 1.667, 19.721], [6.7, 6.084, 16.817], [3.216, 9.038, 22.17], [9.987, 2.109, 18.252], [3.477, 0.369, 18.078], [8.139, 0.288, 23.98], [9.812, 4.108, 20.169], [0.204, 1.388, 16.394], [4.483, 3.862, 20.359], [2.888, 7.286, 23.982], [3.215, 2.041, 22.169], [4.732, 7.243, 20.376], [8.466, 9.04, 22.17], [2.373, 6.266, 13.569], [2.89, 3.788, 23.983], [1.583, 5.183, 17.941], [9.579, 0.29, 22.456], [4.531, 2.094, 18.191], [5.644, 2.262, 19.87], [4.77, 0.347, 20.228], [4.329, 0.29, 22.457], [5.697, 0.294, 23.93], [0.495, 5.544, 21.975], [8.466, 2.04, 22.168], [5.697, 7.292, 23.933], [0.835, 8.811, 19.924], [0.494, 9.042, 21.974], [7.311, 9.415, 19.047], [4.934, 5.536, 17.912], [6.994, 5.538, 23.559], [5.744, 9.042, 21.975], [6.538, 8.182, 13.598], [1.904, 7.129, 19.816], [8.14, 3.788, 23.982], [5.635, 5.491, 19.82], [3.174, 4.255, 13.241], [7.619, 4.29, 17.311], [2.811, 3.708, 16.667], [10.043, 8.454, 15.483], [4.08, 9.012, 14.335], [6.972, 3.926, 20.074], [5.928, 5.684, 10.386], [1.237, 2.933, 15.58], [1.119, 4.928, 12.173], [6.792, 5.387, 14.965], [2.987, 5.498, 15.506], [7.045, 2.574, 13.99], [2.968, 0.857, 14.217], [9.055, 2.298, 13.566], [5.442, 4.32, 13.883], [6.588, 1.892, 16.338], [9.937, 5.115, 10.483], [2.892, 7.211, 17.249], [5.337, 7.438, 15.944], [7.118, 6.648, 18.97], [8.6, 0.902, 11.987], [4.688, 0.345, 16.206], [4.442, 6.593, 13.508]]}, "structure_after_r2SCAN": {"cell_angstrom": [10.5, 10.5, 29.0], "elements": "O Si Si O O Si Si O O Si O O Si O O O O O Si O O O O O O O O O Si O O Si O O O Si Si O O O Si O O O Si O O Si O O Si Si Si O Si O O O O Si O O Si Si Si O Si Si O O O O O O Hf O Hf Hf O O O O Hf Hf O Hf O O O O O O Hf Hf O O Hf Hf O O Hf O O Hf Hf O O O O Hf Hf O O Hf O O Hf O O O O O Hf O O Hf O Hf O Hf O O O O Hf O O O Hf O O O O Hf O O Ce Ce O O Ce O O O O O O Ce Ce Ac Ce Ac O O O O O", "tags": "01110100000101101000111101010101000000001111011110100011100101011101100111221122212122111222121122112212222111121121112212121211122222121122112111111111111111111111111", "positions_angstrom": [[0.079, 10.281, 7.369], [3.769, 9.865, 15.072], [5.463, 7.462, 14.171], [0.736, 3.722, 9.517], [1.404, 2.57, 7.165], [6.897, 3.152, 8.818], [5.028, 10.358, 6.733], [2.867, 2.865, 5.055], [10.083, 4.404, 7.389], [9.795, 4.608, 5.777], [2.537, 8.238, 8.137], [7.527, 1.969, 9.732], [1.362, 2.436, 5.544], [4.687, 1.049, 10.612], [5.508, 3.548, 11.659], [9.0, 10.304, 5.21], [6.47, 9.702, 10.538], [5.268, 10.115, 8.313], [1.043, 3.939, 7.965], [8.203, 4.44, 5.426], [1.183, 8.808, 10.061], [3.853, 9.107, 10.468], [9.314, 3.123, 11.317], [0.527, 0.317, 14.25], [4.459, 1.349, 6.43], [1.441, 2.064, 12.593], [0.972, 0.906, 5.153], [1.956, 10.021, 12.12], [0.024, 10.211, 5.732], [1.656, 6.97, 14.881], [4.045, 9.175, 6.2], [4.632, 2.653, 10.608], [6.815, 3.069, 7.209], [0.403, 8.743, 5.21], [2.076, 5.134, 7.57], [9.358, 0.05, 8.421], [3.682, 5.298, 7.792], [0.218, 3.483, 5.017], [10.279, 6.094, 5.328], [7.656, 1.917, 5.09], [8.18, 7.325, 12.677], [8.538, 8.326, 11.432], [2.203, 1.264, 17.531], [3.064, 3.057, 10.753], [0.621, 7.326, 5.951], [0.762, 6.405, 9.713], [7.554, 4.544, 9.359], [1.78, 0.602, 13.269], [8.661, 9.213, 8.999], [2.228, 7.192, 5.74], [7.641, 8.666, 10.135], [4.264, 2.882, 5.901], [7.805, 0.562, 5.955], [8.265, 0.832, 7.5], [8.838, 1.694, 10.656], [5.326, 3.148, 9.235], [4.16, 5.528, 9.337], [6.435, 10.212, 5.951], [4.238, 3.925, 7.159], [2.394, 8.789, 11.178], [4.31, 6.599, 7.039], [2.488, 7.413, 12.027], [3.308, 7.849, 6.749], [2.201, 3.421, 12.086], [1.148, 7.728, 8.838], [9.875, 0.997, 9.619], [7.058, 3.302, 5.638], [5.022, 10.109, 9.943], [6.876, 7.322, 9.636], [5.545, 3.432, 5.022], [0.199, 7.421, 7.535], [7.914, 5.88, 11.911], [8.733, 7.014, 16.617], [0.486, 8.092, 17.949], [4.806, 3.458, 22.353], [0.924, 3.461, 23.828], [5.952, 8.705, 19.737], [9.027, 7.592, 18.558], [6.221, 5.213, 21.87], [3.691, 5.208, 22.065], [3.365, -0.043, 23.876], [9.78, 9.872, 16.358], [7.469, 1.707, 23.454], [1.505, 4.836, 19.78], [8.943, 5.208, 22.066], [7.47, 8.706, 23.454], [9.404, 7.35, 13.7], [2.298, 3.075, 19.837], [4.944, 2.834, 15.578], [8.615, 6.956, 23.877], [6.174, 3.461, 23.825], [6.218, 1.711, 21.868], [8.822, 3.101, 18.689], [2.22, 8.705, 23.455], [4.687, 8.726, 18.216], [2.682, 9.389, 16.21], [2.22, 5.207, 23.456], [4.807, 6.958, 22.355], [7.634, 1.469, 18.608], [9.247, 1.915, 15.626], [2.22, 1.707, 23.454], [0.924, -0.039, 23.827], [10.128, 7.121, 20.211], [10.057, 3.458, 22.354], [10.056, 6.959, 22.354], [0.923, 6.962, 23.83], [0.969, 1.712, 21.87], [2.459, 10.135, 19.451], [10.491, -0.135, 20.255], [1.239, 1.347, 19.618], [7.095, 5.739, 16.659], [3.692, 8.707, 22.066], [10.362, 1.814, 18.18], [3.813, 0.023, 17.909], [8.615, -0.044, 23.876], [10.233, 3.788, 20.046], [0.456, 1.086, 16.32], [4.926, 3.54, 20.229], [3.365, 6.955, 23.878], [3.692, 1.71, 22.064], [5.223, 6.909, 20.259], [8.942, 8.708, 22.065], [2.634, 5.984, 13.462], [3.366, 3.457, 23.879], [1.895, 4.899, 17.803], [10.056, -0.041, 22.352], [4.927, 1.664, 18.102], [6.055, 1.914, 19.775], [5.193, 0.022, 20.187], [4.805, -0.042, 22.353], [6.173, -0.038, 23.826], [0.971, 5.212, 21.871], [8.942, 1.709, 22.064], [6.173, 6.961, 23.829], [1.25, 8.471, 19.807], [0.97, 8.711, 21.87], [7.696, 8.95, 18.948], [5.38, 5.304, 17.809], [7.47, 5.207, 23.455], [6.22, 8.711, 21.871], [6.804, 7.884, 13.369], [2.35, 6.816, 19.704], [8.616, 3.457, 23.878], [6.109, 5.15, 19.713], [3.273, 3.954, 13.169], [7.945, 3.924, 17.144], [3.02, 3.378, 16.584], [10.425, 8.167, 15.465], [4.341, 8.667, 14.136], [7.405, 3.55, 20.005], [5.966, 5.648, 10.491], [1.374, 2.706, 15.497], [1.196, 4.722, 12.17], [7.059, 5.053, 14.799], [3.465, 5.147, 15.356], [7.235, 2.356, 13.94], [3.16, 0.562, 14.14], [9.26, 2.21, 13.569], [5.531, 3.968, 13.933], [6.859, 1.44, 16.264], [9.914, 5.069, 10.525], [3.327, 6.888, 17.147], [5.694, 7.118, 15.733], [7.714, 6.095, 18.842], [8.695, 0.835, 12.004], [4.916, -0.034, 16.026], [4.76, 6.269, 13.253]]}, "run_times": ["melt and quench of 2 cells with the learned potential PET-MAD, 64 runs (167 atoms): 2,176 to 5,663 s each on 4 vCPUs (AMD EPYC, Intel Xeon).", "r²SCAN relaxation, 126 runs (167 atoms): 623 to 8,731 s each on 16 vCPUs (AMD EPYC, Intel Xeon).", "HSE06 single point, 4 runs (167 atoms): 1,169 to 1,828 s each on 16 vCPUs (AMD EPYC, Intel Xeon).", "r²SCAN relaxation, with no result as it passed its time limit: 21,604 s on 16 vCPUs (Intel Xeon)."]}